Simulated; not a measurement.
{"formula": "CrV2O4", "space_group": "I4_1/a", "property": "magnetocrystalline anisotropy and orbital moments", "method": {"name": "r²SCAN with spin–orbit coupling, by second variation with a local stand-in for r²SCAN's exchange–correlation kernel in the spins' response", "program": "dft", "known_error": "On insulators with first-row d³ or high-spin d⁵ ions in our tests, it missed the measured anisotropy by up to 0.35 meV per magnetic atom."}, "notes": ["The finest k-mesh has 2,744 points, with 91 empty bands and a smearing of 0.1 eV.", "The remaining notes are on the crystal's structure and ground state.", "In our tests on oxides, the gap in r²SCAN with a U missed measured ones by 0.5 eV on average, and was about as often too wide as too narrow.", "r²SCAN+U can choose the wrong magnetic order, or give one to a crystal that really has none.", "With a U, an order of the d orbitals can distort a crystal far more than it really does."], "caution": "Some of these results are doubtful; see the notes after them.", "structure": {"origin_choice": 2, "cell": {"a": 6.314, "c": 7.484}, "sites": [["Cr", "4a", 0, 0.25, 0.125], ["V", "8d", 0, 0, 0.5], ["O", "16f", 0.0067, 0.044, 0.7653]], "relaxed_in": "r²SCAN+U (U = 1 eV on Cr and 1 eV on V)", "starting_structure": "a calculated one from the Open Quantum Materials Database"}, "values": {"anisotropy_constant_MJ_per_m3": null}, "ground_state": {"method": "r²SCAN+U", "program": "dft", "energy_above_hull_meV_per_atom": 94, "magnetic_order": "ferromagnetic"}, "notes_on_the_results": {"notes": ["None of the figures below is given as a value, since r²SCAN loses the gap that the crystal has in its ground state.", "Spin–orbit coupling is added to the collinear state by second variation. In r²SCAN the spin moments within atomic spheres are Cr 3.04, V 1.61 μB. This calculation leaves out the U, so its moments and gap differ from the ground state's. The net spin moment gives μ₀M = 1.25 T. The magnetic atoms are taken to be those of Cr and V.", "The easy axis comes out as c. Spins at right angles to it, along a, cost 0.126 meV per magnetic atom more, so K = 0.81 MJ/m³.", "Orbital moments within atomic spheres, in second variation, with the spins along c and then along a, and positive where parallel to the atom's spin: Cr −0.038 and −0.022; V −0.033 and −0.025 μB.", "The remaining notes are on the crystal's structure and ground state.", "The crystal's structure is within 0.1 Å of space group I4_1/amd.", "The crystal's relaxation began in space group I4_1/amd with 14 atoms in the primitive cell, and didn't keep that symmetry.", "Another structure of this formula, one built by analogy in space group Imma, lies 62 meV per atom below the crystal.", "The lowest calculated mixture of competing phases rests on the fitted energy of Cr, with which that metal's compounds are usually off by 0.1 eV for each of its atoms, and seldom by over 0.3. Alloys and other metal-rich compounds of Cr are left out in r²SCAN+U, and one of them might lower the mixture."]}, "run_times": {"this_property": ["r²SCAN single point with force-theorem magnetic anisotropy (14 atoms, 108 k-points, spin-polarised): 52 s on 4 vCPUs (AMD EPYC).", "r²SCAN single point with force-theorem magnetic anisotropy, 2 runs (14 atoms, 7×7×7 k-mesh, spin-polarised): 36 s and 76 s (14×14×14 k-mesh for the non-self-consistent bands) on 16 vCPUs (AMD EPYC).", "pymatgen, Ewald sums of magnetic dipoles: 1 s on 4 vCPUs (AMD EPYC).", "Together these used 33 vCPU-minutes."]}}